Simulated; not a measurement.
{"formula": "Ti3Se2", "space_group": "I4/mmm", "property": "phonon-limited electrical resistivity", "method": {"name": "Harmonic phonons and their coupling to the electrons by linear response in r²SCAN, without spin–orbit coupling, and then the Boltzmann equation, whose result our own script scales to the converged plasma energy", "program": "dft", "known_error": "In our tests it gave 0.35 to 1.6 times the measured resistivities of 37 compounds, and typically 0.85 times."}, "notes": ["The mesh of phonons stands for a supercell 15 Å wide. The electrons' smearing of 0.4 eV, with which the phonons were calculated, can hide a weak charge-density wave. For the sums over the Fermi surface, the phonons and their coupling were interpolated onto a much denser mesh.", "The resistivity that is given without an axis is the inverse of the conductivity's mean over directions, the mean free path is a mean too, and the plasma energy a root mean square.", "In our tests on 20 superconductors, λ in r²SCAN was typically 1.5 times the value inferred from experiment."], "caution": "Some of these results are doubtful; see the notes after them.", "values": {"resistivity_300K_microohm_cm": 36, "resistivity_by_axis_300K_microohm_cm": {"a": 24, "c": 750}, "resistivity_rise_300K_percent_per_K": 0.38, "resistivity_77K_microohm_cm": 4.6, "resistivity_of_8nm_wire_along_best_of_three_axes_300K_microohm_cm": 43, "current_weighted_mean_free_path_300K_nm": 8.7, "drude_lifetime_300K_fs": 16, "electronic_thermal_conductivity_by_wiedemann_franz_300K_W_per_m_K": 20, "plasma_energy_eV": 2.9, "plasma_energy_by_axis_eV": {"a": 3.5, "c": 0.52}, "root_mean_square_fermi_speed_1e6_m_per_s": 0.4, "states_of_both_spins_at_fermi_level_per_eV_per_atom": 0.38, "electron_phonon_coupling_lambda": 0.25, "transport_electron_phonon_coupling": 0.3, "phonon_energy_below_which_half_of_the_transport_coupling_lies_meV": 19, "phonon_energy_below_which_half_of_the_resistivity_at_77K_lies_meV": 17}, "structure": {"cell": {"a": 3.358, "c": 16.481}, "sites": [["Ti", "2a", 0, 0, 0], ["Ti", "4e", 0, 0, 0.4014], ["Se", "4e", 0, 0, 0.1605]], "relaxed_in": "r²SCAN+rVV10", "starting_structure": "a guess, made by putting other elements into a known structure and scaling its cell"}, "ground_state": {"method": "r²SCAN+rVV10", "program": "dft", "energy_above_hull_meV_per_atom": 43, "magnetic_order": "none"}, "notes_on_the_results": {"notes": ["The values aren't for the structure given, but for the one to which it relaxes again in r²SCAN without dispersion forces, where its volume is 3.8% larger and its cell's proportions change by 3%.", "In μΩ cm, the resistivity is 1207 times the transport coupling, λ_tr, over the square of the plasma energy in eV, times 0.94 for how fully 300 K excites the phonons, and times 0.88 for the rest: the current favours the states that scatter least, and the bands change within kT of the Fermi level. The rise with temperature and the value at 77 K are by Ziman's formula, which at 77 K lay 10 to 80% above the full Boltzmann equation in our tests.", "The wire is a square one along a, the best of three directions at right angles, whose walls scatter every electron diffusely. Wires in other directions may differ: in our two tests on cubic metals, they gave up to 7% more in NiAl, and about twice as much in ReO₃.", "The mean free path isn't scaled to the converged plasma energy, and its convergence with the mesh for the Fermi surface wasn't checked. With an eighth of the points on the mesh for the Fermi surface, the resistivity comes out within 1%, and the wire's differs by 1%. The full mesh's density of states is within 3% of the converged one. The phonons' own mesh wasn't refined. The phonons were calculated directly at none of the wavevectors that would double the primitive cell, so an instability there could be missed."]}, "run_times": {"this_property": ["r²SCAN single point (5 atoms, 100 k-points): 5 s on 4 vCPUs (AMD EPYC).", "r²SCAN relaxation (5 atoms, 512 k-points, 7 steps): 19 s on 4 vCPUs (AMD EPYC).", "r²SCAN relaxation (5 atoms, 1,125 k-points, 4 steps): 7 s on 16 vCPUs (Intel Xeon).", "r²SCAN DFPT electron–phonon coupling with its ground state, Boltzmann resistivity and Eliashberg equations (5 atoms, 200 k-points, 25-point q-mesh, 5,400-point fine k- and q-mesh): 11 min on 16 vCPUs (AMD EPYC).", "Together these used 3.1 vCPU-hours."]}}